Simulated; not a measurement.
{"molecule": "In(allyl)Me", "what": "The cross section and rate for the ionisation of (allyl)(methyl)indium by electrons, with its polarisability, in the gas", "formula": "C4H8In", "ligands": {"allyl": "allyl", "Me": "methyl"}, "about": "Each species is calculated as one molecule in vacuum, in its lowest form found. Molecules are chosen to fill series, and some have never been made.", "series": ["The ions of M(allyl)Me, in the gas", "The ions of InMeX, in the gas", "The ions of In(allyl)₂₋ₙMeₙ, in the gas", "The ions of In(allyl)Meₙ, in the gas"], "method": {"structure": "The lowest form found of the neutral, a doublet, from starts that the learned potential OrbMol-v2 proposed. It was relaxed in ωB97X-D3(BJ), in PySCF.", "cross_section": "The binary-encounter-Bethe (BEB) model of Kim and Rudd (Phys. Rev. A 50, 3954), a formula with no fitted constant, on the binding and kinetic energies of Hartree–Fock orbitals from PySCF 2.15.1. Those are in def2-TZVP. The level with the largest share (99%) of the orbital that ωB97X-D3(BJ)'s ion lacks is moved to ωB97M-V's vertical ionisation energy, as is any that lies above that, and the others keep Hartree–Fock's energies, which are often too deep. The rates depend strongly on those levels, so they're rougher than the peak. It's the total over all the ions that a collision gives, but leaves out excitation followed by autoionisation. Orbitals of like energies are listed together. Atoms beyond Ne have that basis uncontracted, and SBKJC core potentials, after Huo and Kim (Chem. Phys. Lett. 319, 576). Ionisation from those cores is left out.", "on_G₀W₀'s_levels": "The same sum, on ωB97X-D3(BJ)'s orbitals in that basis, with their binding energies from PySCF's G₀W₀ (density-fitted, by analytic continuation), and with no level moved. Each estimates a band of the photoelectron spectrum, without spin–orbit coupling, though beyond about 20 eV a real band often breaks up into satellites. Levels that DFT puts deeper than 40 eV only keep DFT's energies, and are marked so. A level's make-up is Löwdin's, in the free atoms' orbitals. Each spin has levels of its own, which only roughly stand for the ion's multiplets.", "dipole_and_polarisability": "ωB97M-V without its VV10 term, in PySCF, with all electrons in x2c-TZVPPall and diffuse functions. The polarisability is the electronic part alone, from the dipole in small static fields."}, "checks_against_measurements": ["On 13 measured peak cross sections of main-group molecules (etchants, CO2 and halides of Si, Ga, Ge and Sn), BEB on Hartree–Fock's levels is off by a mean of 1.54 Å² (20.6%), and it misses the limits that were set beforehand (20% in values, 50% in their differences, and 85% of those with the right sign). Its mean signed error is -9.8%, and its largest is 3.71 Å². Its differences between related molecules are 38% off, and 10 of the 11 that are clearly not zero have the right sign. On those 13, BEB on G₀W₀'s levels is off by 22.7%, and misses the limits too. On 7 more (alcohols, oxides of nitrogen and C2H2), which are too few to judge, the two are off by 12.5% and 20.6%, or 16.1% and 19.5% with a rough value for SiMe4.", "The rates, and the cross sections away from the peak, aren't checked.", "On 240 measured photoelectron bands up to 20 eV, of 50 small closed-shell molecules with no metal (matched in order), G₀W₀ is off by a mean of 0.24 eV (1.6%) and at most 1.0 eV, which passes the limit of 3% that was set beforehand. On 58 measured first bands of closed shells, many with heavy atoms, G₀W₀ is off by a mean of 0.15 eV (1.3%) and at most 0.5 eV, which passes the limit of 3% that was set beforehand. Radicals' aren't checked.", "On 16 measured polarisabilities (of hydrides, halides, three metallocenes and OsO4), ωB97M-V is off by a mean of 0.31 Å³ (3.6%), which passes the limit of 6% that was set beforehand, as do its trends. It had no case like this one, so this counts as unchecked."], "vertical_ionisation_energy_eV": {"ωB97M-V": 6.75, "PBE0-D3(BJ)": 6.68, "r²SCAN-D4": 6.71, "B2GP-PLYP-D3(BJ)": 6.64, "CCSD(T)": 6.67}, "Hartree–Fock_orbitals_[binding_eV,kinetic_eV,electrons]": [[7.2, 22.1, 1, "moved to the ionisation energy"], [8.0, 28.9, 1], [9.1, 29.0, 1], [10.5, 27.5, 1], [11.2, 28.4, 1], [12.9, 27.2, 1], [13.3, 29.7, 1], [13.6, 27.1, 1], [13.9, 25.6, 1], [14.2, 29.9, 2], [14.6, 25.4, 4], [15.8, 31.4, 2], [17.2, 27.1, 2], [20.3, 32.6, 2], [24.4, 40.6, 3], [24.9, 41.6, 1], [27.5, 118.6, 10], [28.9, 44.7, 2], [96.9, 89.6, 6], [144.2, 59.7, 2], [305.2, 435.9, 8]], "BEB_cross_section_Å²": {"8 eV": 0.268, "10 eV": 0.995, "12 eV": 1.87, "15 eV": 3.4, "20 eV": 6.59, "30 eV": 10.9, "50 eV": 14.5, "70 eV": 15.1, "100 eV": 14.6, "200 eV": 11.6, "500 eV": 6.87, "1000 eV": 4.2}, "its_peak": {"eV": 70, "Å²": 15.1}, "BEB_rate_coefficient_for_Maxwellian_electrons_m³_per_s": {"kT = 2 eV": {"value": 1.1e-15, "with_the_methods'_highest_and_lowest_ionisation_energies": [1.1e-15, 1.2e-15]}, "kT = 3 eV": {"value": 5.9e-15, "with_the_methods'_highest_and_lowest_ionisation_energies": [5.9e-15, 6.1e-15]}, "kT = 5 eV": {"value": 2.8e-14, "with_the_methods'_highest_and_lowest_ionisation_energies": [2.8e-14, 2.8e-14]}, "kT = 10 eV": {"value": 1.2e-13, "with_the_methods'_highest_and_lowest_ionisation_energies": [1.2e-13, 1.2e-13]}}, "on_G₀W₀'s_levels": {"G₀W₀_levels_[binding_eV,kinetic_eV,electrons,make-up]": [[6.9, 24.9, 1, "34% In 5p, 33% C 2p"], [8.1, 30.5, 1, "80% C 2p"], [8.7, 30.5, 1, "79% C 2p"], [10.2, 28.8, 1, "79% C 2p"], [10.6, 29.5, 1, "80% C 2p"], [12.3, 30.7, 2, "56% C 2p, 38% H 1s"], [12.9, 29.8, 3, "63% C 2p, 26% H 1s"], [13.5, 25.0, 2, "59% C 2p, 22% H 1s"], [13.7, 25.9, 3, "59% C 2p, 36% H 1s"], [14.5, 31.6, 2, "71% C 2p, 24% H 1s"], [15.8, 27.7, 2, "66% C 2p, 27% H 1s"], [18.3, 33.3, 2, "37% C 2p, 33% H 1s"], [21.4, 44.8, 4, "44% C 2s, 29% H 1s"], [23.9, 116.7, 9, "95% In 4d"], [24.1, 111.0, 1, "90% In 4d"], [24.7, 43.5, 2, "64% C 2s"], [84.7, 89.9, 6, "100% In 4p", "DFT's"], [127.8, 60.5, 2, "99% In 4s", "DFT's"], [279.3, 435.5, 8, "99% C 1s", "DFT's"]], "BEB_cross_section_Å²": {"8 eV": 0.213, "10 eV": 0.925, "12 eV": 1.84, "15 eV": 3.78, "20 eV": 7.37, "30 eV": 12.3, "50 eV": 16.1, "70 eV": 16.8, "100 eV": 16.1, "200 eV": 12.7, "500 eV": 7.53, "1000 eV": 4.6}, "its_peak": {"eV": 70, "Å²": 16.8}, "BEB_rate_coefficient_for_Maxwellian_electrons_m³_per_s": {"kT = 2 eV": 1.1e-15, "kT = 3 eV": 6.1e-15, "kT = 5 eV": 3e-14, "kT = 10 eV": 1.3e-13}, "agreement": "Its first level, at 6.88 eV, is 2% above ωB97M-V's vertical ionisation energy. Its peak is 11% above that on Hartree–Fock's levels, and its rate at kT = 3 eV is 4% above theirs."}, "in_ωB97M-V": {"dipole_moment_D": 0.8, "mean_polarisability_Å³": 15.9}, "atoms_in_ωB97X-D3(BJ)_Å": "In 0.000 0.000 0.000; C -1.020 2.442 2.480; C 0.186 1.934 2.172; C 0.800 1.906 0.819; H -1.420 2.382 3.497; H -1.633 2.953 1.729; H 0.749 1.429 2.969; H 1.899 1.861 0.842; H 0.474 2.734 0.175; C 0.097 -1.720 1.343; H 1.149 -1.904 1.619; H -0.318 -2.630 0.889; H -0.466 -1.484 2.260", "run_times": ["ωB97X-D3(BJ) relaxations of a neutral species, with its vibrations, and its single points in four functionals and with spin–orbit coupling, and its ions at that structure, its Hartree–Fock orbitals and its dipole in small fields, in PySCF (13 atoms): 552 s on 8 vCPUs (AMD EPYC).", "ωB97X-D3(BJ) single points of a neutral and its cation, with the neutral's Hartree–Fock orbitals and G0W0 levels, in PySCF (13 atoms): 57 s on 4 vCPUs (AMD EPYC)."]}